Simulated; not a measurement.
{"formula": "W2MoSe4S2", "space_group": "P3m1", "property": "orbital make-up of the electronic states", "method": {"name": "r²SCAN+rVV10, with Löwdin's projections of the states", "program": "our DFT code", "known_error": "In our tests on 61 crystals, our DFT code and VASP agreed within 0.05 eV on a centre and 1 point on a share nine times in ten, but another choice of orbitals often changes a share by 10 to 60% of itself, and typically moves a centre by 0.1 eV, or by 0.3 for an early metal's d and 0.7 for a metal's p."}, "notes": ["Our DFT code projects the states on free atoms' orbitals, made orthogonal by Löwdin's method, and our own script averages over energy, so counts and shares are approximate.", "A shell's centre is the mean energy of the middle 80% of its filled states, over all its element's atoms, and its marks are the means around their 10% and 90% points. Its count includes its share of the bonds, so a formally empty shell has one too.", "Energies are from the valence-band top, and states are counted down to −17 eV. A shell may have gaps between its marks, so its centre is a mean and needn't be a level. Weight in a distant band can pull a mark far out, and the centre too.", "The shares of the highest filled and the lowest empty state are means over any states that are degenerate with them. Those within 0.3 eV can differ, since a flatter band nearby can outweigh that state.", "The rest of the states lies in shells that aren't named, such as most elements' outer s, or in no orbital, as between the atoms. Most metals' empty p shells aren't projected on, so their neighbours' counts and shares take in part of that weight.", "These states are calculated without spin–orbit coupling, which would split Se 4p and W 5d.", "The remaining notes are on the crystal's structure and ground state.", "With spin–orbit coupling a gap in r²SCAN+rVV10 is usually too narrow, so it needn't be nearer the real one than the gap without."], "caution": "The crystal's structure or ground state is in some doubt; see the notes after the results.", "values": {"filled_shells": {"W 5d": {"electrons_per_atom": 5.0, "centre_eV": -3.05, "lower_mark_eV": null, "upper_mark_eV": -0.7}, "Mo 4d": {"electrons_per_atom": 5.1, "centre_eV": -3.87, "lower_mark_eV": null, "upper_mark_eV": -1.5}, "Se 4p": {"electrons_per_atom": 4.2, "centre_eV": -3.59, "lower_mark_eV": -6.1, "upper_mark_eV": -1.3}, "S 3p": {"electrons_per_atom": 4.3, "centre_eV": -4.15, "lower_mark_eV": -6.3, "upper_mark_eV": -2.1}}, "shares_within_0.3_eV_of_the_valence_band_top_percent": {"W 5d": 69, "Se 4p": 23, "Mo 4d": 2, "S 3p": 2, "the rest": 5}, "shares_within_0.3_eV_of_the_conduction_band_bottom_percent": {"Mo 4d": 82, "S 3p": 12, "the rest": 6}, "shares_of_the_highest_filled_state_percent": {"W 5d": 54, "Se 4p": 24, "Mo 4d": 10, "S 3p": 6, "the rest": 7}, "shares_of_the_lowest_empty_state_percent": {"Mo 4d": 82, "S 3p": 11, "the rest": 7}}, "structure": {"cell": {"a": 3.256, "c": 19.962}, "sites": [["W", "1a", 0, 0, 0], ["W", "1b", "1/3", "2/3", 0.3314], ["Mo", "1a", 0, 0, 0.6506], ["Se", "1a", 0, 0, 0.2471], ["Se", "1a", 0, 0, 0.4156], ["Se", "1b", "1/3", "2/3", 0.0842], ["Se", "1b", "1/3", "2/3", 0.9158], ["S", "1b", "1/3", "2/3", 0.574], ["S", "1b", "1/3", "2/3", 0.7273]], "relaxed_in": "r²SCAN+rVV10", "starting_structure": "a calculated one from the Alexandria database"}, "ground_state": {"method": "r²SCAN+rVV10", "program": "our DFT code", "energy_above_hull_meV_per_atom": 41, "magnetic_order": "none"}, "notes_on_the_results": {"notes": ["Part of W 5d lies far down, among the s bands, which pull its lower mark down to −8.1 eV, so that isn't given as a value.", "Part of Mo 4d lies far down, among the s bands, which pull its lower mark down to −8.9 eV, so that isn't given as a value.", "The remaining notes are on the crystal's structure and ground state.", "In r²SCAN+rVV10, a gap as narrow as this crystal's is often half the real one, or less."]}, "run_times": {"this_property": ["Our DFT code, r²SCAN+rVV10 single point with density of states (9 atoms, 300 k-points, 1,200-point k-mesh for the density of states): 25 s on 16 vCPUs (AMD EPYC)."]}}